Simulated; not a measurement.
{"title": "The residual resistivity of Al3Ir (space group P6_3/mmc) with vacancies on sites of Al, 6.2 for each 100 of all its sites, which is 8% of its Al sites", "composition, at.%": {"Al": 73.3, "Ir": 26.7}, "the perfect crystal": "Al3Ir (space group P6_3/mmc), P6_3/mmc (194)", "series": ["The residual resistivity of Al3Ir (space group P6_3/mmc) with vacancies on sites of Al", "The residual resistivity of Al3Ir (space group P6_3/mmc) with defects, about 6 for each 100 of all the crystal's sites", "The residual resistivity of aluminides with vacancies on sites of Al, about 6 for each 100 of all the crystal's sites"], "method": "The Kubo–Greenwood formula, summed by our own script on the levels and velocities of plane-wave PAW DFT in VASP 6.6.1, in r²SCAN, PBEsol and LDA, all on structures that PBEsol relaxed at 400 eV on 2×2×2 k-points. Each method has one self-consistent run on each cell, on 8 other inequivalent k-points, at 400 eV, with a Gaussian smearing of 0.1 eV and the PBE PAW datasets Al and Ir. The runs have no spin, and no moments were tried. A periodic cell conducts perfectly by itself, so each one's conductivity, as a mean over directions, was summed with an added scattering rate η of 0.1 to 0.5 eV (a Lorentzian's half width), and fitted to 1/(ρ + aη) + cη. The result is the cells' mean ρ, and the extrapolation is our own. The atoms are at rest, so it leaves out phonons, as well as grain boundaries, surfaces, spin–orbit coupling and localisation beyond the cell.", "structures found by": "Three supercells of different shapes each had 144 Al and 48 Ir sites. In each, 12 random Al atoms were taken out. Each cell was shaken and relaxed on the learned potential PET-MAD, and PBEsol then relaxed its atoms and its cell. The disorder is frozen in, and wasn't annealed. We didn't calculate whether the crystal would hold so much, or would hold it in this form, so a real film may instead have other defects, clusters or a second phase.", "our tests": "We compared about 680 of our results with about 3 defects for each 100 sites, in PBEsol, with the dilute limit by another method and program, which they needn't match exactly. In hosts with ample carriers, about 530 defects with no spin gave a median of 0.99 times that limit, with four fifths between 0.78 and 1.22 times, and all between 0.3 and 2.5. Another 70 weak scatterers, whose limit is under 5 µΩ·cm, gave 0.8 to 2.3 times, and 34 that were run with spin 0.2 to 1.9. In semimetals and other hosts with few carriers, 46 gave 0.1 to 3.3 times. That leaves out the cases that we call unresolved and ten whose guests lay in another place, and no larger amount was compared. The functionals share these errors, so their spread is no bound on them.", "lab check": "This method narrowly passed its lab check on crystals. r²SCAN (or PBEsol, for three with moments) was off by a factor of 1.32 on average, where our limit for passing is 1.35, against the measured residual resistivities of 21 crystals with 2 to 26% of vacancies or solutes. It gave 0.6 to 1.3 times the measured value, but 3.5 times for one nitride whose perfect crystal is unstable. It put in the right order all ten pairs that differ only in amount, and whose measured values differ by over 20%. None had interstitials or exchanged atoms, and none was of NiAl, TiN, Ru, Mo, Rh or Ir.", "doubts": ["Some of these results are doubtful; see the notes after them."], "the methods' range, as % of their mean": 9, "each element's rough share of the states at the Fermi level within the atoms' spheres, in r²SCAN, %": {"Al": 26, "Ir": 74}, "the first cell": {"vectors, Å": [[-6.331, 10.948, -0.02], [12.645, 7.289, -0.034], [0.019, 0.039, -15.61]], "atoms, Å": [["Al", 0.14, 0.1, -5.73], ["Al", 12.63, 7.29, -2.04], ["Al", 0.17, 2.32, -3.38], ["Al", -3.95, 12.02, -6.97], ["Al", -0.22, 2.27, -0.55], ["Al", 6.28, 18.2, -14.06], ["Al", 12.58, 7.3, -10.09], ["Al", -4.16, 12.2, -14.95], ["Al", 1.93, 1.34, -12.12], ["Al", 0.14, 2.31, -8.53], ["Al", 10.35, 10.99, -5.71], ["Al", -2.06, 3.65, -2.04], ["Al", -2.36, 6.02, -3.42], ["Al", -0.02, 4.78, -7.22], ["Al", -0.06, 4.86, -4.51], ["Al", -2.13, 6.08, -0.64], ["Al", 10.51, 10.79, -13.75], ["Al", -1.87, 3.66, -9.85], ["Al", -1.99, 6.17, -11.13], ["Al", -0.03, 4.83, -14.95], ["Al", 0.01, 4.57, -12.2], ["Al", -2.07, 6.15, -8.43], ["Al", 8.46, 14.44, -5.76], ["Al", 8.4, 14.64, -2.05], ["Al", -4.2, 9.99, -3.38], ["Al", -2.09, 8.66, -7.18], ["Al", -2.13, 8.63, -4.56], ["Al", -4.52, 9.6, -0.52], ["Al", -4.21, 7.43, -13.68], ["Al", 8.41, 14.52, -9.87], ["Al", -4.21, 9.72, -11.09], ["Al", -2.13, 8.61, -14.96], ["Al", -1.87, 8.74, -12.22], ["Al", -4.23, 9.75, -8.44], ["Al", 2.04, 3.53, -5.74], ["Al", 2.09, 3.63, -1.91], ["Al", 2.15, 6.06, -3.3], ["Al", 4.16, 4.8, -7.21], ["Al", 4.27, 4.72, -4.52], ["Al", 2.04, 6.09, -0.62], ["Al", 2.15, 3.65, -13.67], ["Al", 2.13, 3.53, -9.98], ["Al", 2.12, 6.15, -11.12], ["Al", 4.24, 4.95, -14.95], ["Al", 4.15, 4.52, -12.16], ["Al", 2.11, 6.1, -8.43], ["Al", 0.05, 7.25, -5.9], ["Al", -0.04, 7.29, -2.08], ["Al", -0.07, 9.85, -3.32], ["Al", 2.09, 8.56, -7.21], ["Al", 2.09, 8.6, -4.53], ["Al", 0.01, 9.69, -0.64], ["Al", -0.02, 7.28, -13.6], ["Al", 0.04, 7.57, -9.84], ["Al", 2.12, 8.55, -14.93], ["Al", 1.87, 8.71, -12.19], ["Al", -0.04, 10.01, -8.45], ["Al", -2.17, 10.91, -1.78], ["Al", -2.42, 13.02, -3.52], ["Al", -0.19, 12.11, -4.95], ["Al", 4.24, 2.47, -0.69], ["Al", -2.06, 11.08, -13.57], ["Al", -1.99, 11.0, -10.09], ["Al", 0.05, 12.21, -14.98], ["Al", -0.11, 12.26, -12.2], ["Al", -2.05, 13.25, -8.56], ["Al", 0.06, 14.49, -6.2], ["Al", 6.23, 3.61, -2.1], ["Al", 6.29, 6.1, -3.29], ["Al", 2.24, 15.47, -7.4], ["Al", 8.33, 4.84, -4.59], ["Al", 6.35, 6.08, -0.64], ["Al", 6.39, 3.8, -13.59], ["Al", 6.21, 3.63, -9.91], ["Al", 6.31, 6.06, -11.16], ["Al", 8.54, 4.96, -15.0], ["Al", 2.36, 15.94, -12.28], ["Al", 6.39, 6.03, -8.43], ["Al", 4.2, 7.27, -5.83], ["Al", 4.2, 7.33, -1.91], ["Al", 4.29, 9.77, -3.29], ["Al", 6.31, 8.53, -7.23], ["Al", 6.39, 8.5, -4.56], ["Al", 4.17, 9.77, -0.63], ["Al", 4.2, 7.26, -13.49], ["Al", 4.31, 7.4, -9.79], ["Al", 4.17, 9.98, -11.22], ["Al", 6.33, 8.63, -15.01], ["Al", 6.37, 8.55, -12.32], ["Al", 4.25, 9.85, -8.44], ["Al", 2.03, 11.03, -6.08], ["Al", 2.08, 10.95, -1.97], ["Al", 1.98, 13.31, -3.32], ["Al", 4.0, 12.42, -7.33], ["Al", 4.19, 12.18, -4.56], ["Al", 2.11, 13.42, -0.66], ["Al", 2.15, 11.08, -13.45], ["Al", 2.13, 11.02, -9.74], ["Al", 2.22, 13.33, -11.1], ["Al", 4.22, 12.22, -14.85], ["Al", 8.44, 7.17, -6.06], ["Al", 8.45, 7.31, -1.98], ["Al", 8.38, 9.98, -3.38], ["Al", 10.62, 8.52, -7.23], ["Al", 10.47, 8.5, -4.59], ["Al", 8.69, 9.63, -0.55], ["Al", 8.6, 7.49, -13.76], ["Al", 8.53, 7.25, -10.01], ["Al", 8.63, 9.74, -11.17], ["Al", 10.9, 8.35, -12.28], ["Al", 8.5, 9.72, -8.47], ["Al", 6.33, 10.99, -5.81], ["Al", 6.37, 10.99, -1.76], ["Al", 6.52, 13.21, -3.4], ["Al", 8.42, 12.15, -7.1], ["Al", 6.27, 13.68, -0.57], ["Al", 6.12, 11.07, -13.4], ["Al", 6.43, 10.96, -9.88], ["Al", 6.02, 13.44, -11.26], ["Al", 8.35, 12.19, -15.01], ["Al", 8.44, 12.27, -12.32], ["Al", 6.32, 13.37, -8.51], ["Al", 4.25, 14.69, -5.79], ["Al", 4.18, 14.59, -2.05], ["Al", 4.18, 17.01, -3.35], ["Al", 6.34, 15.83, -7.25], ["Al", 6.4, 15.81, -4.58], ["Al", 4.41, 17.13, -0.54], ["Al", 4.3, 14.59, -13.66], ["Al", 4.12, 14.64, -9.76], ["Al", 6.21, 16.01, -12.43], ["Al", 10.59, 6.12, -8.65], ["Ir", -0.17, 2.52, -5.9], ["Ir", 2.09, 1.21, -1.86], ["Ir", 0.09, 2.45, -13.7], ["Ir", -4.19, 12.02, -9.62], ["Ir", -2.03, 6.08, -5.91], ["Ir", 0.02, 4.89, -1.94], ["Ir", -2.13, 6.05, -13.68], ["Ir", 0.1, 5.09, -9.74], ["Ir", -4.21, 9.59, -5.89], ["Ir", -2.11, 8.51, -1.95], ["Ir", -4.12, 9.86, -13.62], ["Ir", -2.19, 8.53, -9.73], ["Ir", 2.13, 6.02, -5.84], ["Ir", 4.19, 4.92, -1.93], ["Ir", 2.1, 6.08, -13.69], ["Ir", 4.17, 5.0, -9.73], ["Ir", 0.02, 9.64, -5.84], ["Ir", 2.08, 8.52, -1.96], ["Ir", 0.03, 9.76, -13.76], ["Ir", 2.26, 8.57, -9.71], ["Ir", 4.22, 2.54, -5.93], ["Ir", -0.05, 12.13, -1.99], ["Ir", 4.32, 2.54, -13.79], ["Ir", 0.04, 12.22, -9.77], ["Ir", 6.29, 6.03, -5.85], ["Ir", 8.35, 4.84, -2.01], ["Ir", 6.41, 6.24, -13.72], ["Ir", 8.3, 4.88, -9.8], ["Ir", 4.18, 9.71, -5.84], ["Ir", 6.31, 8.52, -1.99], ["Ir", 4.16, 9.67, -13.73], ["Ir", 6.45, 8.52, -9.78], ["Ir", 2.21, 13.44, -5.75], ["Ir", 4.2, 12.14, -1.93], ["Ir", 2.09, 13.5, -13.76], ["Ir", 4.34, 12.15, -9.76], ["Ir", 8.36, 9.6, -5.94], ["Ir", 10.53, 8.5, -2.11], ["Ir", 8.23, 9.9, -13.66], ["Ir", 10.52, 8.56, -9.72], ["Ir", 6.26, 13.42, -5.95], ["Ir", 8.47, 12.18, -1.91], ["Ir", 6.42, 13.41, -13.7], ["Ir", 8.6, 12.11, -9.74], ["Ir", 4.31, 17.09, -5.96], ["Ir", 6.27, 15.82, -2.11], ["Ir", 4.18, 17.01, -13.71], ["Ir", 6.36, 15.76, -9.79]]}, "notes_on_the_results": {"doubts": ["In r²SCAN, PBEsol and LDA the cells differ so much that the value is over 15% unsure.", "The perfect crystal should give zero, but gives 11 µΩ·cm in r²SCAN, 9.2 µΩ·cm in PBEsol and 9.2 µΩ·cm in LDA, as the fit can take low transitions between a crystal's own bands for scattering, and a distorted host may truly scatter. This value may be too high by about as much.", "Even with no defects, the shaken crystal's atoms ended 0.17 Å (rms) from the sites that another functional gave, so the host is unstable, or its structure depends on the functional. Its own distortion is in these values and in the perfect crystal's."]}, "run_times": ["relaxations with the learned potential PET-MAD, and not DFT, 4 runs (180 to 192 atoms): 33 to 75 s each on 4 vCPUs (AMD EPYC, Intel Xeon).", "PBEsol relaxation, in VASP, 4 runs (180 to 192 atoms): 527 to 2,110 s each on 32 vCPUs (AMD EPYC).", "r²SCAN single point with optical matrix elements, in VASP, 6 runs (180 to 192 atoms): 739 to 2,071 s each on 32 vCPUs (AMD EPYC, Intel Xeon).", "PBEsol single point with optical matrix elements, in VASP, 6 runs (180 to 192 atoms): 517 to 1,057 s each on 32 vCPUs (AMD EPYC, Intel Xeon).", "LDA single point with optical matrix elements, in VASP, 6 runs (180 to 192 atoms): 630 to 885 s each on 32 vCPUs (AMD EPYC)."]}